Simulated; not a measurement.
{"formula": "Fe2HCl6", "space_group": "P-1", "property": "magnetic ground state among collinear orders", "method": {"name": "r²SCAN+U+rVV10 (U = 2.5 eV on Fe)", "program": "dft", "known_error": "On oxides and halides with a U in our tests, it told rightly whether a magnet has a net moment or is an antiferromagnet in 158 of 184, missed measured ordered moments by 0.3 μB on average, and gave an order to 10 of 11 that really have none. Its competing phases and elements may have used any of our builds. Put on one zero, their energies agreed within 0.13 meV per atom in nine of ten, but about one magnetic run in fifty ended in another state."}, "notes": ["The moments are spins alone, and a site's is that within a sphere whose radius is about 0.4 of its atom's shortest bond.", "A label such as Fe2 counts that element's sites, in the structure's order.", "In our tests on five chlorides and bromides, the gap in r²SCAN with a U was up to 1.5 eV too narrow.", "With a U, an order of the d orbitals can distort a crystal far more than it really does."], "caution": "Some of these results are doubtful; see the notes after them.", "values": {"magnetic_order": "ferrimagnetic", "kind_of_order_is_decided_in_this_method": false, "net_moment_μB_per_formula_unit": 1.0, "magnetisation_T": 0.054, "site_moments_μB": {"Fe2": 3.83, "Fe1": -3.38, "Cl2": 0.15, "Cl5": 0.21, "Cl3": -0.07, "Cl6": 0.07, "Cl1": 0.09}, "list_of_orders": [{"order": "the ground state's order (spins opposed in all of the Fe1–Fe2 pairs at 3.69 Å, none of the Fe2–Fe2 pairs at 4.46 Å, none of the Fe1–Fe1 pairs at 4.66 Å and all of the Fe1–Fe2 pairs at 4.92 Å)", "energy_meV_per_magnetic_atom": -24}, {"order": "spins opposed in all of the Fe1–Fe2 pairs at 3.69 Å, all of the Fe2–Fe2 pairs at 4.46 Å, none of the Fe1–Fe1 pairs at 4.66 Å and none of the Fe1–Fe2 pairs at 4.92 Å", "energy_meV_per_magnetic_atom": -24}, {"order": "spins opposed in all of the Fe1–Fe2 pairs at 3.69 Å, all of the Fe2–Fe2 pairs at 4.46 Å, none of the Fe1–Fe1 pairs at 4.66 Å and all of the Fe1–Fe2 pairs at 4.92 Å", "energy_meV_per_magnetic_atom": -24}, {"order": "parallel spins", "energy_meV_per_magnetic_atom": 0}]}, "structure": {"cell": {"a": 6.413, "b": 8.129, "c": 8.473, "alpha": 84.47, "beta": 83.67, "gamma": 84.53}, "sites": [["Fe", "2i", 0.1843, 0.1403, 0.2835], ["Fe", "2i", 0.304, 0.7164, 0.9], ["H", "2i", 0.2491, 0.7677, 0.2932], ["Cl", "2i", 0.1271, 0.9505, 0.7991], ["Cl", "2i", 0.1337, 0.6285, 0.1264], ["Cl", "2i", 0.1369, 0.286, 0.4875], ["Cl", "2i", 0.3579, 0.8672, 0.3608], ["Cl", "2i", 0.3611, 0.5449, 0.7209], ["Cl", "2i", 0.3833, 0.2057, 0.0399]], "relaxed_in": "r²SCAN+U+rVV10 (U = 2.5 eV on Fe)", "starting_structure": "a calculated one from the Alexandria database"}, "ground_state": {"method": "r²SCAN+U+rVV10", "program": "dft", "energy_above_hull_meV_per_atom": 108}, "notes_on_the_results": {"notes": ["By their coarse meshes of k-points, the list's energies can be several meV off.", "The crystal's relaxation moved far from the starting structure.", "The crystal's relaxation began in space group C2/c with 18 atoms in the primitive cell, and didn't keep that symmetry.", "The magnetic order is undecided, since the lowest states are too close to rank with confidence. One of them has opposed spins and no net moment, and the values are for another. Spins are opposed in all of the Fe1–Fe2 pairs at 3.69 Å and in all at 3.71 Å.", "This is the lowest state found from 40 collinear starts. The list's distances and energies, per Fe, are from rougher runs with fewer k-points, on the structure relaxed from parallel spins. With the two compared states relaxed and with the full k-points, this state lies 26 meV per Fe below parallel spins. The list leaves out further states, from −24 up.", "The electrons with a U may settle in several states, and this is the lowest that a search found in this cell. The orbitals with a U have less symmetry than the starting structure, and the atoms were free to follow. A run that starts from free atoms' orbitals, with high parallel spins, ends instead in a metal. That lies 9 meV per atom above the lowest state that a search of the orbitals finds, with both on a starting guess that a learned potential had relaxed and DFT hadn't."]}}